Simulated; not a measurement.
{"material": "GaN with Ca on 16.7% of the cation sites and Zr on 16.7% of the cation sites, as a (0001) film at +2% biaxial strain", "series": ["GaN with 8 X on cation sites and 8 Zr on cation sites, in a cell of 48 formula units, as a film at +2% strain: the element X changes", "GaN with 8 Ca on cation sites and 8 X on cation sites, in a cell of 48 formula units, as a film at +2% strain: the element X changes", "GaN with n Ca on cation sites and n Zr on cation sites, in a cell of 48 formula units, as a film at +2% strain: the number n changes", "GaN with 8 Ca on cation sites and 8 Zr on cation sites, in a cell of 48 formula units, as a film: the strain changes"], "method": "Plane-wave PAW DFT in our DFT code, with static nuclei, in a neutral periodic cell of 48 formula units, Ga32Ca8Zr8N48. Structures were searched with the learned potential PET-MAD, which also proposed the steps, and relaxed on r²SCAN+rVV10's forces at the k-point (¼, ¼, ¼). Values in r²SCAN, PBEsol and LDA are each relaxed again in that functional, on its own lattice, and HSE06's are single points on the r²SCAN+rVV10 structures. Energies, gaps and charges are taken on four k-points that include Γ, after a search for lower electronic states, which also tries spin in the main method, and in the others if the gap is narrow. A gap is between the last filled and the first empty level there, a defect's included. The smooth cutoff is centred at 570 eV, or 510 eV in HSE06. The film is a bulk cell with no surfaces, whose plane is held at this strain from the same composition's stress-free wurtzite phase (positive is tensile). Its height is free. The cations are in one fixed quasi-random arrangement. Coordinations are Hoppe's effective ones, with their weighted bond lengths. The layered structure is the wurtzite's own cell, relaxed with each column's mean buckling held at zero, so it needn't be a minimum. Two cells' levels are lined up by the mean electrostatic potential at their N atoms. There is no vibrational, surface or interface energy.", "known_errors": ["The checks against measurements give mean differences, for r²SCAN+rVV10 unless another method is named. Our marks were set beforehand. A value's is in brackets, and changes between compositions or stresses have to be within 50% of their size, with 80% going the right way.", "The lattice constant a, against AlScN and GaScN films: 0.8% off on 13 values (mark 1%); the changes are 31% off; 9 of 9 go the right way. This met our marks.", "The ratio c/a, against AlScN, AlBN, GaScN and ZnMgO films: 0.9% off on 20 values (mark 1.5%); the changes are 33% off; 12 of 12 go the right way. This met our marks.", "The HSE06 gap, against AlScN, AlBN, AlYN and ZnMgO films: 12% off on 13 values (mark 10%); the changes are 39% off; 7 of 8 go the right way. This missed our marks.", "The dopant's share past which rock salt is lower than wurtzite, against where it first appears in films: 33% off on 4 values (mark 25%). This missed our marks. It's 49% against 35 to 40% in AlScN, 37% against 58% in ZnMgO, and 19% against 30% in AlCrN.", "Other dopants weren't checked, nor the effects of vacancies or strain.", "VASP's r²SCAN+rVV10 differs by 1% on 7 energies (of 339 meV per formula unit on average).", "In undoped crystals, on 33 energies (of 350 meV per formula unit on average), the differences from the RPA are 3% for r²SCAN+rVV10, 5% for r²SCAN, 9% for PBEsol, 6% for LDA and 4% for HSE06.", "A doped cell's stress-free phases are searched twice, the second time harder. So a lower form may remain.", "Another quasi-random arrangement of the dopants changed 36 energies between phases by 5% on average, and 27 meV per formula unit at most."], "energy_over_the_wurtzite_phase_meV_per_formula_unit": {"layered hexagonal (held flat)": {"r²SCAN+rVV10": 244.3, "r²SCAN": 250.6, "PBEsol": 224.4, "LDA": 228.0, "HSE06": 255.4, "methods_agree_on_the_sign": "yes"}}, "lowest_of_these": {"r²SCAN+rVV10": "wurtzite", "r²SCAN": "wurtzite", "PBEsol": "wurtzite", "LDA": "wurtzite", "HSE06": "wurtzite"}, "changes": {"from": "GaN with Ca on 16.7% of the cation sites and Zr on 16.7% of the cation sites, as a (0001) film at 0% biaxial strain", "the layered hexagonal (held flat) phase's energy over the wurtzite phase's, in meV per formula unit": {"r²SCAN+rVV10": -78.7, "r²SCAN": -74.3, "PBEsol": -78.0, "LDA": -81.4, "HSE06": -76.4, "methods_agree_on_the_sign": "yes"}, "the wurtzite phase's gap, in eV": {"r²SCAN+rVV10": -0.08, "r²SCAN": -0.09, "PBEsol": -0.07, "LDA": -0.07, "HSE06": -0.08, "methods_agree_on_the_sign": "yes"}, "the wurtzite phase's last filled and first empty levels, in eV": {"HSE06": [0.0, -0.08]}}, "phases": {"wurtzite": {"search": "PET-MAD relaxed 17 starts, of which 17 kept this phase, and r²SCAN+rVV10 refined 1.", "r²SCAN+rVV10": {"a_A": 3.423, "c_A": 5.179, "c_over_a": 1.513, "mean_u": 0.3956, "least_and_most_buckling_of_a_column_A": [0.21, 0.7], "volume_per_cation_site_A3": 26.27, "by_element": {"Ga": {"coordination": 3.9, "bond_A": 1.977, "bader_charge_e": 1.62}, "Ca": {"coordination": 4.1, "bond_A": 2.313, "bader_charge_e": 1.46}, "Zr": {"coordination": 4.0, "bond_A": 2.082, "bader_charge_e": 2.28}, "N": {"coordination": 3.6, "bond_A": 2.012, "bader_charge_e": -1.7}}, "mean_stress_in_the_plane_GPa": 4.8}, "r²SCAN": {"a_A": 3.43, "c_A": 5.199}, "PBEsol": {"a_A": 3.423, "c_A": 5.178}, "LDA": {"a_A": 3.392, "c_A": 5.122}, "gap_eV": {"r²SCAN+rVV10": 1.62, "r²SCAN": 1.62, "PBEsol": 1.25, "LDA": 1.39, "HSE06": 2.41}}, "layered hexagonal (held flat)": {"r²SCAN+rVV10": {"a_A": 3.423, "c_A": 4.842, "c_over_a": 1.415, "mean_u": 0.5, "least_and_most_buckling_of_a_column_A": [0.0, 0.0], "volume_per_cation_site_A3": 24.56, "by_element": {"Ga": {"coordination": 3.4, "bond_A": 1.931, "bader_charge_e": 1.65}, "Ca": {"coordination": 4.5, "bond_A": 2.267, "bader_charge_e": 1.42}, "Zr": {"coordination": 4.2, "bond_A": 2.088, "bader_charge_e": 2.3}, "N": {"coordination": 3.3, "bond_A": 1.98, "bader_charge_e": -1.72}}, "mean_stress_in_the_plane_GPa": -7.5}, "r²SCAN": {"a_A": 3.43, "c_A": 4.88}, "PBEsol": {"a_A": 3.423, "c_A": 4.827}, "LDA": {"a_A": 3.392, "c_A": 4.773}, "gap_eV": {"r²SCAN+rVV10": 1.59, "r²SCAN": 1.64, "PBEsol": 1.25, "LDA": 1.19, "HSE06": 2.3}, "last_filled_and_first_empty_levels'_shifts_from_the_wurtzite_phase_eV": {"HSE06": [0.2, 0.09]}}}, "r²SCAN+rVV10_structure_of_the_wurtzite_phase": {"cell_A": [[10.268, 0.0, 0.0], [0.0, 11.857, 0.0], [0.0, 0.0, 10.358]], "fractional_positions": {"Ga": "0.9982 0.0108 0.9995; 0.1684 0.2407 0.0032; 0.0021 0.1570 0.2518; 0.9935 0.0069 0.5049; 0.1535 0.2584 0.5034; 0.9963 0.1725 0.7511; 0.1606 0.4143 0.7483; 0.9845 0.6710 0.2603; 0.1592 0.9301 0.2573; 0.9918 0.4959 0.5144; 0.9908 0.6700 0.7426; 0.1602 0.9195 0.7510; 0.3294 0.1653 0.2643; 0.5084 0.4056 0.2646; 0.5111 0.2478 0.5058; 0.3368 0.4978 0.0160; 0.5050 0.7398 0.9987; 0.5136 0.9234 0.2614; 0.5223 0.7533 0.5053; 0.5059 0.9023 0.7504; 0.8354 0.2440 0.9965; 0.6708 0.1573 0.2592; 0.6751 0.9966 0.5082; 0.8340 0.2438 0.5052; 0.6736 0.1661 0.7453; 0.8302 0.4112 0.7484; 0.6570 0.4936 0.9986; 0.8347 0.9230 0.2599; 0.6793 0.5003 0.5072; 0.8295 0.7557 0.5114; 0.6747 0.6642 0.7511; 0.8428 0.9295 0.7506", "Ca": "0.1619 0.4066 0.2309; 0.3378 0.9960 0.9945; 0.3407 0.9984 0.4863; 0.3272 0.1614 0.7281; 0.5061 0.4195 0.7387; 0.3347 0.6784 0.7556; 0.6667 0.0045 0.9867; 0.8227 0.7626 0.9785", "Zr": "0.9941 0.4983 0.9790; 0.1522 0.7566 0.0097; 0.1532 0.7537 0.4928; 0.5001 0.2556 0.0034; 0.3409 0.6720 0.2372; 0.3269 0.4938 0.4894; 0.8314 0.4081 0.2469; 0.6746 0.6667 0.2463", "N": "0.9965 0.9994 0.1928; 0.1648 0.2190 0.1893; 0.9956 0.1677 0.4413; 0.1458 0.4212 0.4502; 0.0046 0.0112 0.6910; 0.1371 0.2639 0.6890; 0.0020 0.1747 0.9420; 0.1739 0.4146 0.9623; 0.9747 0.5182 0.1800; 0.1520 0.7532 0.2156; 0.9815 0.6578 0.4502; 0.1366 0.9170 0.4404; 0.9947 0.5009 0.7101; 0.1382 0.7596 0.6881; 0.0077 0.6625 0.9308; 0.1443 0.9150 0.9424; 0.3381 0.9968 0.2319; 0.5046 0.2448 0.2101; 0.3292 0.2001 0.4505; 0.5187 0.4161 0.4548; 0.3342 0.9652 0.7086; 0.5231 0.2379 0.6862; 0.3328 0.1854 0.9491; 0.4917 0.4246 0.9637; 0.3583 0.5001 0.2171; 0.5115 0.7598 0.1958; 0.3397 0.6743 0.4450; 0.5333 0.9036 0.4437; 0.3065 0.4952 0.6804; 0.5299 0.7469 0.6853; 0.3272 0.6635 0.9966; 0.5073 0.8832 0.9338; 0.6725 0.0009 0.2098; 0.8366 0.2379 0.1901; 0.6736 0.1635 0.4462; 0.8359 0.4120 0.4474; 0.6735 0.0000 0.6983; 0.8351 0.2508 0.6927; 0.6730 0.1908 0.9327; 0.8196 0.4103 0.9461; 0.6618 0.4899 0.1948; 0.8364 0.7604 0.2077; 0.6773 0.6622 0.4449; 0.8377 0.9176 0.4519; 0.6975 0.5114 0.6885; 0.8336 0.7560 0.7026; 0.6474 0.6455 0.9430; 0.8558 0.9389 0.9300"}}, "run_times": ["one phase's search with PET-MAD, and its r²SCAN+rVV10 relaxations in our DFT code, 2 runs (96 atoms): 200 to 273 s each on 8 vCPUs (AMD EPYC).", "one phase's r²SCAN+rVV10 relaxations in our DFT code as a clamped film, with starts and steps from PET-MAD (96 atoms): 168 s on 8 vCPUs (AMD EPYC).", "one route's r²SCAN+rVV10 relaxations and elastic bands in our DFT code, with starts and steps from PET-MAD (96 atoms): 1,072 s on 8 vCPUs (AMD EPYC 9755).", "r²SCAN+rVV10 single points in our DFT code, with a search for lower electronic states and Bader charges (96 atoms): 852 s on 8 vCPUs (AMD EPYC 9755).", "the phases, bands and saddle relaxed again in r²SCAN, in our DFT code, with steps from PET-MAD (96 atoms): 1,231 s on 8 vCPUs (AMD EPYC 9755).", "r²SCAN single points in our DFT code, with a search for lower electronic states (96 atoms): 340 s on 8 vCPUs (AMD EPYC 9755).", "the phases, bands and saddle relaxed again in PBEsol, in our DFT code, with steps from PET-MAD (96 atoms): 511 s on 8 vCPUs (AMD EPYC 9755).", "PBEsol single points in our DFT code, with a search for lower electronic states (96 atoms): 86 s on 8 vCPUs (AMD EPYC 9755).", "the phases, bands and saddle relaxed again in LDA, in our DFT code, with steps from PET-MAD (96 atoms): 608 s on 8 vCPUs (AMD EPYC 9755).", "LDA single points in our DFT code, with a search for lower electronic states (96 atoms): 87 s on 8 vCPUs (AMD EPYC 9755).", "HSE06 single points in our DFT code, with a search for lower electronic states (96 atoms): 36 s on one H100."]}